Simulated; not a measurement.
{"step": "CH3OH* → CH3* + OH*", "covered_by": "Cl*, 6 in the cell, or 6.0 a nm²", "face": "Rh(111)", "about": "Part of a network of reactions for the thermal atomic layer deposition of Rh on itself. The slab was cut from the crystal at rev-vdW-DF2's lattice (a = 3.811 Å), and is 6.6 Å thick, with its lowest 50% of atoms held. In rev-vdW-DF2's tests of this slab with Cl, CO and an adatom, a finer k-mesh than the energies' moved an energy of adsorption by up to 0.01 eV (0.6%), a wider cell (where the site was the same) by 0.04 eV (2.1%), and more held layers by 0.06 eV (3.0%), where the percentages are of those energies' mean size. The clean slab has no moment in rev-vdW-DF2, but r²SCAN+rVV10 has a magnetic state that is 3 meV an atom lower, which isn't used.", "method": "Plane-wave PAW DFT in our DFT code. rev-vdW-DF2 made the structures and vibrations, from starts that learned potentials proposed, and r²SCAN+rVV10, optB88-vdW and RPBE are single points on those structures. optB88-vdW is close kin to rev-vdW-DF2, so their agreement shows little. RPBE has no dispersion, so it binds large fragments too weakly, to the slab and to each other. A star marks what is adsorbed. Energies are electronic, with no zero-point energy unless they say so. PET-MAD ran with D3 dispersion. The slab is Rh64, with its lowest 32 atoms held, in a cell of 1.01 nm² by 25 Å, with a dipole correction. Its k-mesh is 2×2 shifted for structures and 3×3 shifted for energies, which are extrapolated from a Gaussian smearing of 0.2 eV. Each energy had a search for lower electronic states. rev-vdW-DF2's also tested for a magnet, and the other methods have spin only where it found one. In a bond or a structure the slab's atoms are marked (s) and the layer's (l), and z is from the slab's highest atom under the layer alone. Atoms count as bonded within 1.22 times the sum of their covalent radii plus 0.1 Å, and hollows of different stacking aren't told apart. Wavenumbers are with the slab held still, so by the reduced mass the stretch of a bond to one of its atoms is too low, by up to about half where that atom is much the lighter. The layer is held still too, so the stretch of a heavy atom's bond to one of its light atoms can be several times too low. The layer's copies are spectators, and whatever the equation names is added to them. Every structure has that same count, which stay whole on the slab but are arranged anew, and its energy is taken against the layer alone, as its own search arranged it, which needn't be the lowest way. What is added can squeeze the spectators into the rest of a small cell, which can cost more than on a wide face at this coverage. Only a metal atom that is added, bare or in a complex, may bond to spectators, and not if one of its ligands is their like. Any other bond to one counts as another species, and so as another step. Whether such a layer would form, or last at a process's temperature, isn't tested here. Each reactant and product is at its lowest found, in a cell of its own with the whole layer.", "the_layer_alone_in_rev-vdW-DF2": {"copies_by_their_bonds": {"Cl to 3 Rh": 4, "Cl to 2 Rh": 2}}, "search": "The learned potential PET-MAD began 18 scans and 40 guesses with the bonds half made, tried tops in 112 further arrangements of the spectators, and refined the lowest. DFT tried 2 of its lowest paths, and a lower one may exist. Moves between sites, of the spectators too, are taken to be faster than the step.", "known_errors": ["Against 15 barriers of small molecules on Ru, Rh, Ir and NiAl, derived from measurements (three are those of functionals that match molecular beams, one of them RPBE), the mean absolute error was 0.41 eV (46% of the mean size) in rev-vdW-DF2, 0.50 (55%) in r²SCAN+rVV10, 0.35 (39%) in optB88-vdW and 0.16 (18%) in RPBE. On average rev-vdW-DF2 put the 7 from the gas 0.56 eV (77%) too low, the 5 splittings on the surface 0.29 eV (31%) too low and the 3 recombinations 0.28 eV (22%) too high. In rev-vdW-DF2, 29 differences between them of over 0.2 eV (0.87 on average) were 58% off, and 86% had the right sign. So rev-vdW-DF2 missed our pass mark (0.2 eV and 25%, with differences under 50% off and 85% right in sign). RPBE met it. Trends between faces are barely tested. No measured case had a halogen, a precursor or a large ligand, or was on Mo or a silicide.", "That check is of clean faces. Among spectators only two values were checked, water's binding among O on Ru and CO's barrier to burning among O on Rh (with 0.44 of a layer, against the measured 0.5), and the mean absolute error was 0.18 eV (20% of the mean size) in rev-vdW-DF2, 0.33 (37%) in r²SCAN+rVV10, 0.18 (21%) in optB88-vdW and 0.27 (30%) in RPBE. These are too few for a pass.", "A lower arrangement may exist. A fragment that is no step's reactant has seldom had such a start.", "Of 161 random states and tops on covered faces, a search twice as long from another seed found one lower by over 0.1 eV for 29 (18%), by 1.12 eV at most, and only a higher one for 25. It found one for 1 of the 2 that had none.", "In 14 random cases with no spin in the narrower cells, VASP's r²SCAN+rVV10 gave the saddles' heights over their two ends within 0.008 eV of this program's on average (1.0% of their mean size), and 0.04 eV at worst."], "outcome": "The top is a saddle that was converged on DFT's forces, with a negative curvature along its mode. DFT relaxations from its two sides gave the structures before and after it. Those could stop at 0.05 eV/Å, so either may be a shelf and no true minimum.", "top_above_the_reactants_eV": {"covered": {"rev-vdW-DF2": 1.84, "r²SCAN+rVV10": 1.97, "optB88-vdW": 1.89, "RPBE": 2.11, "range": "0.27 eV, 14% of their mean size (0.13 eV without RPBE)"}, "clean": {"rev-vdW-DF2": 1.83, "r²SCAN+rVV10": 1.92, "optB88-vdW": 1.83, "RPBE": 1.99}}, "top_above_the_free_molecule_eV": {"covered": {"rev-vdW-DF2": 1.09, "r²SCAN+rVV10": 1.01, "optB88-vdW": 1.04, "RPBE": 2.11, "range": "1.10 eV, 84% of their mean size (0.08 eV without RPBE)", "signs": "agree"}, "clean": {"rev-vdW-DF2": 1.17, "r²SCAN+rVV10": 1.1, "optB88-vdW": 1.13, "RPBE": 1.96}}, "top_above_the_products_eV": {"covered": {"rev-vdW-DF2": 1.53, "r²SCAN+rVV10": 1.68, "optB88-vdW": 1.6, "RPBE": 1.64, "range": "0.15 eV, 9% of their mean size (0.15 eV without RPBE)"}, "clean": {"rev-vdW-DF2": 2.03, "r²SCAN+rVV10": 2.35, "optB88-vdW": 1.91, "RPBE": 1.76}}, "reaction_energy_eV": {"covered": {"rev-vdW-DF2": 0.31, "r²SCAN+rVV10": 0.29, "optB88-vdW": 0.29, "RPBE": 0.46, "range": "0.17 eV, 50% of their mean size (0.02 eV without RPBE)", "signs": "agree"}, "clean": {"rev-vdW-DF2": -0.21, "r²SCAN+rVV10": -0.43, "optB88-vdW": -0.08, "RPBE": 0.23}}, "rise_of_the_top_from_the_clean_face_eV": {"rev-vdW-DF2": -0.09, "r²SCAN+rVV10": -0.09, "optB88-vdW": -0.09, "RPBE": 0.14, "range": "0.23 eV, 224% of their mean size (0.00 eV without RPBE)", "signs": "differ, but only by RPBE's"}, "rates": {"about": "By transition-state theory, at kT/h over the highest in free energy of the top and the two sides, with no tunnelling, diffusion or count of equivalent paths. Where two fragments meet, a constant is per site, and is to be multiplied by both coverages. The adsorbate's atoms vibrate harmonically on a rigid slab, with imaginary modes and those under 50 cm⁻¹ raised to that, which understates the entropy of what is loosely bound. They leave out the layer's own vibrations and the entropy of its arrangements.", "°C": [200, 300, 400], "forward": {"rev-vdW-DF2_zero_point_change_to_the_top_eV": -0.16, "rev-vdW-DF2_prefactor_over_the_top_at_300_°C_per_s": "8.3e+11", "log10_rate_constant_per_s": {"rev-vdW-DF2": [-6.0, -2.8, -0.6], "r²SCAN+rVV10": [-7.3, -3.9, -1.5], "optB88-vdW": [-6.5, -3.2, -1.0], "RPBE": [-8.8, -5.2, -2.6], "range": [2.8, 2.4, 2.0], "range_without_RPBE": [1.3, 1.1, 0.9]}}, "backward": {"rev-vdW-DF2_zero_point_change_to_the_top_eV": -0.05, "rev-vdW-DF2_prefactor_over_the_top_at_300_°C_per_s": "1.4e+12", "log10_rate_constant_per_s": {"rev-vdW-DF2": [-3.6, -0.9, 1.1], "r²SCAN+rVV10": [-5.2, -2.2, 0.0], "optB88-vdW": [-4.4, -1.5, 0.5], "RPBE": [-4.8, -1.9, 0.2], "range": [1.6, 1.3, 1.1], "range_without_RPBE": [1.6, 1.3, 1.1]}}, "from_the_gas": {"about": "Of an ideal gas that is trapped at every collision, and then either leaves or takes this step, on 15 sites a nm². It assumes a free way to where the path begins, which may be a ready hole in the layer, so the real chance may be orders of magnitude lower.", "collisions_per_site_and_s_at_10_Pa": [14000.0, 13000.0, 12000.0], "log10_chance_per_collision_if_the_way_in_is_free": {"rev-vdW-DF2": [-15.4, -13.4, -12.0], "r²SCAN+rVV10": [-14.6, -12.8, -11.5], "optB88-vdW": [-14.9, -13.0, -11.7], "RPBE": [-26.3, -22.4, -19.7], "range": [11.7, 9.6, 8.2], "range_without_RPBE": [0.8, 0.6, 0.5]}}}, "in_rev-vdW-DF2": {"apart": {"CH3OH*": "O to 1 Rh", "CH3*": "C to 1 Rh", "OH*": "O to 2 Rh"}, "along_the_path": {"before": {"eV_against_the_top_on_the_structures_mesh": -1.76, "parting_C1–O5_Å": 1.44, "bonded": "O to 1 Rh"}, "top": {"eV_against_the_top_on_the_structures_mesh": 0.0, "parting_C1–O5_Å": 2.09, "bonded": "C to 1 Rh; H to 1 Rh; O to 1 Rh"}, "after": {"eV_against_the_top_on_the_structures_mesh": -0.75, "parting_C1–O5_Å": 2.79, "bonded": "C to 1 Rh; O to 1 Rh"}}, "at_the_top": {"bonds_to_the_slab_Å": {"C1–Rh(s)": [2.06], "H3–Rh(s)": [1.8], "O5–Rh(s)": [1.98]}, "own_bonds_Å": {"C1–H2": 1.09, "C1–H3": 1.2, "C1–H4": 1.09, "O5–H6": 0.99}, "bader_charge_e": -0.18, "bader_charges_e": {"C1": -0.06, "H2": 0.09, "H3": 0.04, "H4": 0.07, "O5": -0.87, "H6": 0.56}, "work_function_eV": {"the_layer_alone": 5.45, "with_it": 5.42}, "wavenumbers_cm-1": "433i 165 198 213 377 410 452 666 722 761 909 1145 1251 1389 2017 3018 3118 3290", "to_the_nearest_spectators_Å": ["H6–Cl(l) 2.17", "H3–Cl(l) 2.56", "H2–Cl(l) 2.89"], "structure_Å": "C1 0.00 0.00 2.14; H2 -0.79 -0.46 2.73; H3 -0.40 1.06 1.74; H4 0.91 0.25 2.69; O5 0.80 -1.92 1.98; H6 1.73 -1.87 2.32; Rh(s) -0.33 0.27 0.13; Rh(s) 0.94 -2.01 0.01; Cl(l) 3.86 -2.29 2.30; Cl(l) -2.87 1.66 1.92; Cl(l) -3.06 -2.09 1.97"}}, "run_times": ["a search for a fragment's layers with the learned potential PET-MAD (80 atoms): 1,320 s on 16 vCPUs (AMD EPYC).", "anneals by molecular dynamics, and relaxations with a learned potential, and not DFT (70 atoms): 82 s on one shared H100.", "relaxations with a learned potential, and not DFT (70 atoms): 1 s on one shared H100.", "rev-vdW-DF2 relaxation of a slab in our DFT code, 4 runs (70 atoms): 43 to 54 s each on 16 vCPUs (AMD EPYC).", "rev-vdW-DF2 single point on a slab in our DFT code, with a search for lower electronic states, 4 runs (70 to 76 atoms): 23 to 718 s each on 16 vCPUs (AMD EPYC).", "a search for a fragment's poses with the learned potential PET-MAD (70 atoms): 238 s on 16 vCPUs (AMD EPYC).", "a search for a step's saddles with the learned potential PET-MAD, 2 runs (70 to 76 atoms): 1,313 to 1,431 s each on 16 vCPUs (AMD EPYC).", "a search for a fragment's poses among spectators with the learned potential PET-MAD (76 atoms): 412 s on 16 vCPUs (AMD EPYC).", "rev-vdW-DF2 search for a saddle and its ends in our DFT code, with the learned potential PET-MAD choosing the steps (76 atoms): 901 s on 16 vCPUs (AMD EPYC).", "r²SCAN+rVV10 single point on a slab in our DFT code, with a search for lower electronic states, 2 runs (70 to 76 atoms): 138 to 713 s each on 16 vCPUs (AMD EPYC, Intel Xeon).", "optB88-vdW single point on a slab in our DFT code, with a search for lower electronic states, 2 runs (70 to 76 atoms): 42 to 204 s each on 16 vCPUs (AMD EPYC, Intel Xeon).", "RPBE single point on a slab in our DFT code, with a search for lower electronic states, 2 runs (70 to 76 atoms): 34 to 60 s each on 16 vCPUs (AMD EPYC).", "rev-vdW-DF2 force constants of an adsorbate by finite differences in our DFT code (76 atoms): 2,236 s on 16 vCPUs (Intel Xeon)."]}